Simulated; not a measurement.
{"molecule": "GeCl2(OEt)", "what": "The cross section and rate for the ionisation of dichloro(ethoxo)germanium by electrons, with its polarisability, in the gas", "formula": "C2H5Cl2GeO", "ligands": {"OEt": "ethoxo"}, "about": "Each species is calculated as one molecule in vacuum, in its lowest form found. Molecules are chosen to fill series, and some have never been made.", "series": ["The ions of MCl2(OEt), in the gas", "The ions of GeCl2X, in the gas", "The ions of GeClₙ(OEt), in the gas", "The ions of GeCl₃₋ₙ(OEt)ₙ, in the gas"], "method": {"structure": "The lowest form found of the neutral, a doublet, from starts that the learned potential OrbMol-v2 proposed. It was relaxed in ωB97X-D3(BJ), in PySCF.", "cross_section": "The binary-encounter-Bethe (BEB) model of Kim and Rudd (Phys. Rev. A 50, 3954), a formula with no fitted constant, on the binding and kinetic energies of Hartree–Fock orbitals from PySCF 2.15.1. Those are in def2-TZVP. The level with the largest share (94%) of the orbital that ωB97X-D3(BJ)'s ion lacks is moved to ωB97M-V's vertical ionisation energy, as is any that lies above that, and the others keep Hartree–Fock's energies, which are often too deep. The rates depend strongly on those levels, so they're rougher than the peak. It's the total over all the ions that a collision gives, but leaves out excitation followed by autoionisation. Orbitals of like energies are listed together. Atoms beyond Ne have that basis uncontracted, and SBKJC core potentials, after Huo and Kim (Chem. Phys. Lett. 319, 576). Ionisation from those cores is left out.", "on_G₀W₀'s_levels": "The same sum, on ωB97X-D3(BJ)'s orbitals in that basis, with their binding energies from PySCF's G₀W₀ (density-fitted, by analytic continuation), and with no level moved. Each estimates a band of the photoelectron spectrum, without spin–orbit coupling, though beyond about 20 eV a real band often breaks up into satellites. Levels that DFT puts deeper than 40 eV only keep DFT's energies, and are marked so. A level's make-up is Löwdin's, in the free atoms' orbitals. Each spin has levels of its own, which only roughly stand for the ion's multiplets.", "dipole_and_polarisability": "ωB97M-V without its VV10 term, in PySCF, with all electrons in x2c-TZVPPall and diffuse functions. The polarisability is the electronic part alone, from the dipole in small static fields."}, "checks_against_measurements": ["On 13 measured peak cross sections of main-group molecules (etchants, CO2 and halides of Si, Ga, Ge and Sn), BEB on Hartree–Fock's levels is off by a mean of 1.54 Å² (20.6%), and it misses the limits that were set beforehand (20% in values, 50% in their differences, and 85% of those with the right sign). Its mean signed error is -9.8%, and its largest is 3.71 Å². Its differences between related molecules are 38% off, and 10 of the 11 that are clearly not zero have the right sign. On those 13, BEB on G₀W₀'s levels is off by 22.7%, and misses the limits too. On 7 more (alcohols, oxides of nitrogen and C2H2), which are too few to judge, the two are off by 12.5% and 20.6%, or 16.1% and 19.5% with a rough value for SiMe4.", "The rates, and the cross sections away from the peak, aren't checked.", "On 240 measured photoelectron bands up to 20 eV, of 50 small closed-shell molecules with no metal (matched in order), G₀W₀ is off by a mean of 0.24 eV (1.6%) and at most 1.0 eV, which passes the limit of 3% that was set beforehand. On 58 measured first bands of closed shells, many with heavy atoms, G₀W₀ is off by a mean of 0.15 eV (1.3%) and at most 0.5 eV, which passes the limit of 3% that was set beforehand. Radicals' aren't checked.", "On 16 measured polarisabilities (of hydrides, halides, three metallocenes and OsO4), ωB97M-V is off by a mean of 0.31 Å³ (3.6%), which passes the limit of 6% that was set beforehand, as do its trends. It had no case like this one, so this counts as unchecked."], "vertical_ionisation_energy_eV": {"ωB97M-V": 9.06, "PBE0-D3(BJ)": 8.98, "r²SCAN-D4": 8.91, "B2GP-PLYP-D3(BJ)": 8.95, "CCSD(T)": 8.97}, "Hartree–Fock_orbitals_[binding_eV,kinetic_eV,electrons]": [[10.2, 26.6, 1, "moved to the ionisation energy"], [12.4, 44.0, 1], [12.6, 25.8, 2], [12.6, 39.2, 2], [12.8, 27.9, 2], [13.1, 26.7, 1], [13.2, 31.7, 2], [13.4, 25.7, 1], [14.0, 25.1, 2], [14.7, 29.8, 2], [15.0, 28.4, 1], [15.1, 32.5, 2], [16.1, 36.4, 1], [16.6, 39.7, 1], [17.1, 31.2, 1], [17.6, 36.0, 1], [17.9, 30.4, 2], [19.3, 30.8, 1], [19.9, 28.4, 1], [23.4, 37.6, 2], [27.9, 39.1, 2], [29.5, 14.7, 2], [30.1, 13.9, 2], [36.9, 68.0, 2], [306.5, 435.9, 4], [559.9, 794.5, 2]], "BEB_cross_section_Å²": {"10 eV": 0.0882, "12 eV": 0.279, "15 eV": 1.47, "20 eV": 4.87, "30 eV": 9.93, "50 eV": 14.3, "70 eV": 15.2, "100 eV": 14.9, "200 eV": 11.8, "500 eV": 6.91, "1000 eV": 4.18}, "its_peak": {"eV": 76, "Å²": 15.3}, "BEB_rate_coefficient_for_Maxwellian_electrons_m³_per_s": {"kT = 2 eV": {"value": 2.5e-16, "with_the_methods'_highest_and_lowest_ionisation_energies": [2.5e-16, 2.6e-16]}, "kT = 3 eV": {"value": 2.3e-15, "with_the_methods'_highest_and_lowest_ionisation_energies": [2.3e-15, 2.3e-15]}, "kT = 5 eV": {"value": 1.7e-14, "with_the_methods'_highest_and_lowest_ionisation_energies": [1.7e-14, 1.7e-14]}, "kT = 10 eV": {"value": 9.7e-14, "with_the_methods'_highest_and_lowest_ionisation_energies": [9.7e-14, 9.8e-14]}}, "on_G₀W₀'s_levels": {"G₀W₀_levels_[binding_eV,kinetic_eV,electrons,make-up]": [[9.3, 29.7, 1, "32% Cl 3p, 24% Ge 4p"], [11.1, 50.9, 1, "58% O 2p"], [11.4, 49.7, 1, "54% O 2p"], [11.6, 44.2, 1, "42% O 2p, 26% Cl 3p"], [11.8, 24.6, 3, "97% Cl 3p"], [12.0, 35.1, 1, "63% Cl 3p, 21% O 2p"], [12.1, 31.5, 1, "66% Cl 3p"], [12.4, 26.2, 2, "78% Cl 3p"], [12.6, 24.1, 1, "74% Cl 3p"], [13.0, 24.7, 1, "61% Cl 3p"], [13.4, 26.6, 1, "55% Cl 3p"], [13.9, 30.9, 3, "36% C 2p, 26% H 1s"], [14.1, 27.6, 1, "45% Cl 3p"], [14.1, 30.2, 1, "43% C 2p, 29% H 1s"], [15.0, 38.2, 2, "39% C 2p, 29% O 2p"], [16.0, 33.4, 2, "36% C 2p, 22% O 2p"], [16.6, 28.6, 2, "50% C 2p, 20% H 1s"], [17.7, 29.9, 1, "21% C 2p, 20% O 2p"], [18.1, 28.1, 1, "25% Ge 4s"], [21.1, 38.1, 2, "30% C 2s, 26% H 1s"], [24.6, 40.5, 2, "51% C 2s, 26% H 1s"], [25.0, 14.9, 2, "87% Cl 3s"], [25.5, 14.1, 2, "79% Cl 3s"], [31.2, 67.6, 2, "64% O 2s"], [280.5, 435.5, 4, "99% C 1s", "DFT's"], [523.5, 793.8, 2, "100% O 1s", "DFT's"]], "BEB_cross_section_Å²": {"10 eV": 0.0565, "12 eV": 0.319, "15 eV": 2.22, "20 eV": 6.23, "30 eV": 11.9, "50 eV": 16.5, "70 eV": 17.4, "100 eV": 16.8, "200 eV": 13.2, "500 eV": 7.63, "1000 eV": 4.6}, "its_peak": {"eV": 72, "Å²": 17.4}, "BEB_rate_coefficient_for_Maxwellian_electrons_m³_per_s": {"kT = 2 eV": 3.3e-16, "kT = 3 eV": 3e-15, "kT = 5 eV": 2.2e-14, "kT = 10 eV": 1.2e-13}, "agreement": "Its first level, at 9.31 eV, is 3% above ωB97M-V's vertical ionisation energy. Its peak is 14% above that on Hartree–Fock's levels, and its rate at kT = 3 eV is 32% above theirs."}, "in_ωB97M-V": {"dipole_moment_D": 2.63, "mean_polarisability_Å³": 13.5}, "atoms_in_ωB97X-D3(BJ)_Å": "Ge 0.000 0.000 0.000; Cl -1.603 -1.061 -0.993; Cl 1.525 0.479 -1.428; C -2.085 0.903 2.392; C -1.939 1.673 1.091; O -0.626 1.558 0.537; H -3.072 1.080 2.828; H -1.324 1.216 3.110; H -1.985 -0.174 2.222; H -2.678 1.335 0.357; H -2.089 2.742 1.259", "run_times": ["ωB97X-D3(BJ) relaxations of a neutral species, with its vibrations, and its single points in four functionals and with spin–orbit coupling, and its ions at that structure, its Hartree–Fock orbitals and its dipole in small fields, in PySCF (11 atoms): 990 s on 8 vCPUs (AMD EPYC).", "ωB97X-D3(BJ) single points of a neutral and its cation, with the neutral's Hartree–Fock orbitals and G0W0 levels, in PySCF (11 atoms): 224 s on 4 vCPUs (Intel Xeon)."]}